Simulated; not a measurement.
{"formula": "FrK2As", "space_group": "Fm-3m", "property": "refractive index and optical absorption", "method": {"name": "r²SCAN+rVV10 by independent particles, moved to HSE06's gap, without excitons, local fields, phonons or spin–orbit coupling", "program": "dft", "known_error": "In our tests on 54 crystals with direct gaps over 1.2 eV, it missed the refractive index measured below the gap by 3% on average, while Abbe numbers were about a quarter too high, and absorption near the edge was often only half the measured."}, "notes": ["The onsets share the error of HSE06's gap. In our tests on 150 semiconductors to which it gave 1 to 4 eV, HSE06 missed the measured gap by 0.3 eV on average, and was up to about 1 eV too narrow in ionic ones.", "The remaining notes are on the crystal's structure and ground state.", "Nearly all the compounds of Fr from which the hull is built are copies of like elements' compounds, so a missing competing phase is likelier than usual.", "The gap in r²SCAN+rVV10 is typically 20 to 30% too narrow, by our tests."], "caution": "Some of these results are doubtful; see the notes after them.", "values": {"refractive_index_at_long_wavelengths": 2.63, "electronic_permittivity": 6.93, "refractive_index_at_589_nm": 3.24, "abbe_number": null, "onset_of_direct_absorption_at_1_per_μm_eV": 1.33, "onset_above_band_gap_eV": 0.04, "onset_of_direct_absorption_at_10_per_μm_eV": 1.97, "direct_absorption_at_589_nm_per_μm": 14, "efficiency_of_an_ideal_solar_cell_0.5_μm_thick_by_direct_absorption_percent": 31.5}, "structure": {"cell": {"a": 8.287}, "sites": [["Fr", "4a", 0, 0, 0], ["K", "8c", 0.25, 0.25, 0.25], ["As", "4b", 0.5, 0.5, 0.5]], "relaxed_in": "r²SCAN+rVV10", "starting_structure": "a guess, made by putting other elements into another crystal's structure, with its cell estimated from like compounds, by learned potentials and a fit to DFT's volumes"}, "ground_state": {"method": "r²SCAN+rVV10", "program": "dft", "energy_above_hull_meV_per_atom": 6, "magnetic_order": "none"}, "notes_on_the_results": {"notes": ["Every transition is moved up by 0.09 eV, which makes the least direct gap 1.29 eV, as in HSE06. That is also its band gap.", "The transition across r²SCAN+rVV10's least direct gap, at Γ, is allowed: its Kane energy 2|p|²/m is 6.93 eV, as a mean over polarisations. That is summed over the 3 transitions within about 0.03 eV of the lowest.", "Up to 8 eV, the mean ε₂, smoothed by 0.1 eV, has peaks of 11 at 3.5 eV and 2.8 at 6.3 eV.", "Light of 589 nm lies above the direct gap, so the index there is the real part of a complex one, which we haven't tested and which can change fast with the wavelength. The index doesn't rise from 656 nm to 486, where it is 3.26 and 3.23, so it has no Abbe number.", "Sunlight (AM1.5G) offers 36.1 mA/cm² above the band gap of 1.29 eV, of which a film 500 nm thick on a mirror, with no reflection at its front, absorbs 34.4. With only the radiative loss of a perfect absorber with that gap, a film's efficiency would be 31.5%.", "Spin–orbit coupling, which is left out, narrows the least direct gap by 0.12 eV, and may move the onsets by as much."]}, "run_times": {"this_property": ["HSE06 single point with band energies (4 atoms, 5×5×5 k-mesh, bands at 3 k-points): 22 s on 16 vCPUs (Intel Xeon).", "r²SCAN+rVV10 single point with independent-particle optics, 2 runs (4 atoms, 5×5×5 k-mesh): 10 s (1 k-point for the optics, 8 empty bands) and 24 s (25 empty bands, k·p interpolation between the k-points) on 4 vCPUs (Intel Xeon).", "Together these used 8.1 vCPU-minutes."]}}